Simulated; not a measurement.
{"series": "The residual resistivity of Cu (fcc) with Ir on sites of Cu", "what_changes": "their number", "about": "These values are gathered from the members' own records, and the series may have further members that aren't given here. A pair of members is compared in the methods that have both. The methods disagree on it if two put it in opposite orders, each by more than any stated margin, and it's otherwise too close to tell if one is within that margin. Signs are counted likewise. A percentage is null where the mean size is within the margin. Agreement between methods doesn't show that they're right.", "quantities": [{"quantity": "the residual resistivity, in µΩ·cm", "methods_and_checks": ["The Kubo–Greenwood formula on plane-wave DFT in VASP, with our own extrapolation from an added scattering rate η to none, in three random supercells of about 200 sites, with their atoms at rest after relaxations by a learned potential and then PBEsol. The cells' scatter leaves a value unsure by several per cent or more, in all the methods alike, so close members' order is unsure. We didn't calculate whether a crystal would hold so much disorder. We compared about 680 of our results with about 3 defects for each 100 sites, in PBEsol, with the dilute limit by another method and program, which they needn't match exactly. In hosts with ample carriers, about 530 defects with no spin gave a median of 0.99 times that limit, with four fifths between 0.78 and 1.22 times, and all between 0.3 and 2.5. Another 70 weak scatterers, whose limit is under 5 µΩ·cm, gave 0.8 to 2.3 times, and 34 that were run with spin 0.2 to 1.9. In semimetals and other hosts with few carriers, 46 gave 0.1 to 3.3 times. That leaves out the cases that we call unresolved and ten whose guests lay in another place, and no larger amount was compared. The functionals share these errors, so their spread is no bound on them. This method narrowly passed its lab check on crystals. r²SCAN (or PBEsol, for three with moments) was off by a factor of 1.32 on average, where our limit for passing is 1.35, against the measured residual resistivities of 21 crystals with 2 to 26% of vacancies or solutes. It gave 0.6 to 1.3 times the measured value, but 3.5 times for one nitride whose perfect crystal is unstable. It put in the right order all ten pairs that differ only in amount, and whose measured values differ by over 20%. None had interstitials or exchanged atoms, and none was of NiAl, TiN, Ru, Mo, Rh or Ir."], "members": [{"member": "2.9 for each 100 of all its sites", "r²SCAN": 13.8, "PBEsol": 14.0, "LDA": 14.0}, {"member": "12.0 for each 100 of all its sites", "r²SCAN": 68.3, "PBEsol": 69.4, "LDA": 69.0}], "agreement": {"margin": 2.0, "all methods": {"on_each_member's_sign": {"agree": 2, "disagree": 0}, "on_each_pair's_order": {"agree": 1, "disagree": 0}}, "PBEsol against r²SCAN": {"on_each_member's_sign": {"agree": 2, "disagree": 0}, "on_each_pair's_order": {"agree": 1, "disagree": 0}, "mean_difference": 0.65, "mean_absolute_difference_as_percent_of_the_mean_size": 1.6, "mean_absolute_difference_in_changes_between_members_as_percent_of_their_mean_size": 1.7}, "LDA against r²SCAN": {"on_each_member's_sign": {"agree": 2, "disagree": 0}, "on_each_pair's_order": {"agree": 1, "disagree": 0}, "mean_difference": 0.45, "mean_absolute_difference_as_percent_of_the_mean_size": 1.1, "mean_absolute_difference_in_changes_between_members_as_percent_of_their_mean_size": 0.9}}}]}